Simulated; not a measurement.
{"formula": "Cu5O2(SeO3)2Cl2", "space_group": "P2_1/c", "property": "band gap", "method": {"name": "HSE06, without phonons or spin–orbit coupling", "program": "dft", "known_error": "In our tests on nine magnetic oxides of copper, HSE06's gap was always wider than the measured one, by 1.4 eV on average."}, "notes": ["HSE06's band edges were sought on its k-mesh, at points where the ground state's bands lie at or near their edges, and where its own levels pointed to a narrower gap. So a place that symmetry doesn't fix is usually taken from those bands, and is only rough.", "Excitations within a partly filled d shell can absorb light far below this gap.", "Coordinates of k are in the reciprocal axes of the conventional cell.", "The remaining notes are on the crystal's structure and ground state.", "r²SCAN can choose the wrong magnetic order, or give one to a crystal that really has none."], "structure": {"cell": {"a": 5.46, "b": 8.142, "c": 11.06, "beta": 99.37}, "sites": [["Cu", "2a", 0, 0, 0], ["Cu", "4e", 0.4781, 0.0766, 0.8802], ["Cu", "4e", 0.4805, 0.2165, 0.6164], ["Se", "4e", 0.1388, 0.0891, 0.2866], ["Cl", "4e", 0.2799, 0.6556, 0.0241], ["O", "4e", 0.0748, 0.5636, 0.3404], ["O", "4e", 0.2877, 0.2345, 0.7514], ["O", "4e", 0.3271, 0.0992, 0.0264], ["O", "4e", 0.3543, 0.5591, 0.7619]], "relaxed_in": "r²SCAN", "starting_structure": "a measured one from the Crystallography Open Database"}, "values": {"band_gap_eV": 3.3, "gap_type": "indirect, but nearly direct", "valence_top_at": "near k = (0.01, 0.1, −0.45)", "conduction_bottom_at": "zone-boundary point k = (0.5, 0, 0)", "least_direct_gap_eV": 3.31, "least_direct_gap_at": "zone-boundary point k = (0, 0, 0.5)", "sizes_of_the_largest_moments_within_atomic_spheres_μB": {"Cu": 0.73, "O": 0.18}}, "ground_state": {"method": "r²SCAN", "program": "dft", "energy_above_hull_meV_per_atom": 0, "band_gap_eV": 1.09, "magnetic_order": "antiferromagnetic"}, "run_times": {"this_property": ["HSE06 single point with band energies (34 atoms, 16 k-points, bands at 7 k-points, spin-polarised): 65 s on 32 vCPUs (AMD EPYC)."]}}